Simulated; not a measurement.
{"formula": "GeAs4Te7", "space_group": "P-3m1", "property": "shifts of the vibrations at Γ with pressure", "method": {"name": "harmonic modes at Γ, from force constants by displacements in r²SCAN+rVV10, in cells with 1% less and more volume, with the shape and atoms relaxed", "program": "The DFT code, with our own scripts for the modes and their slopes", "known_error": "In our tests on 14 insulators without moments, half of 62 measured slopes, all under 10 cm⁻¹ per GPa, were met within 0.4, and nine in ten within 1.1."}, "notes": ["A Grüneisen parameter is −d ln ν/d ln V, and a slope is that times the frequency over the bulk modulus, both at zero pressure and 0 K.", "A line whose frequency is imaginary or zero is given no shift.", "Under 50 cm⁻¹ neither a Grüneisen parameter nor a slope counts as a value, since a small error in the forces can change them much.", "In our tests, two codes' Grüneisen parameters differed by up to 0.15 for lines above 170 cm⁻¹, and mostly by up to 0.4 for those from 90 to 150, and none under 90 was compared. For a line near 90 cm⁻¹ that pressure softens fast, they were −5.9 and −4.4.", "Polar modes are taken at their transverse frequencies.", "A negative frequency is an imaginary one.", "The values leave out spin–orbit coupling.", "The remaining notes are on the crystal's structure and ground state.", "The ground state's two gaps alone don't show whether spin–orbit coupling has inverted the bands.", "With spin–orbit coupling a gap in r²SCAN+rVV10 is usually too narrow, unless the bands are inverted, so it needn't be nearer the real one than the gap without."], "caution": "Some of these results are doubtful; see the notes after them.", "structure": {"cell": {"a": 4.076, "c": 23.176}, "sites": [["Ge", "1a", 0, 0, 0], ["As", "2d", "1/3", "2/3", 0.1556], ["As", "2d", "1/3", "2/3", 0.421], ["Te", "1b", 0, 0, 0.5], ["Te", "2c", 0, 0, 0.223], ["Te", "2d", "1/3", "2/3", 0.6472], ["Te", "2d", "1/3", "2/3", 0.9247]], "relaxed_in": "r²SCAN+rVV10", "starting_structure": "a calculated one from the Materials Project"}, "values": {"highest_mode_slope_cm-1_per_GPa": null, "highest_mode_gruneisen_parameter": null, "least_gruneisen_parameter_of_modes_from_50_cm-1": null, "modes": [{"frequency_cm-1": -57, "symmetry": "Eu", "allowed_in": "infrared", "gruneisen_parameter": null, "slope_cm-1_per_GPa": null, "kinetic_energy_and_motion": "As 55%, Te 29%, Ge 16%; stretches As–Te"}, {"frequency_cm-1": 10, "symmetry": "Eu", "allowed_in": "infrared", "gruneisen_parameter": null, "slope_cm-1_per_GPa": null, "kinetic_energy_and_motion": "Te 48%, As 47%"}, {"frequency_cm-1": 25, "symmetry": "A2u", "allowed_in": "infrared", "gruneisen_parameter": null, "slope_cm-1_per_GPa": null, "kinetic_energy_and_motion": "Te 71%, As 24%"}, {"frequency_cm-1": 36, "symmetry": "Eg", "allowed_in": "Raman", "gruneisen_parameter": null, "slope_cm-1_per_GPa": null, "kinetic_energy_and_motion": "Te 53%, As 47%"}, {"frequency_cm-1": 54, "symmetry": "A1g", "allowed_in": "Raman", "gruneisen_parameter": null, "slope_cm-1_per_GPa": null, "kinetic_energy_and_motion": "Te 72%, As 28%"}, {"frequency_cm-1": 54, "symmetry": "Eg", "allowed_in": "Raman", "gruneisen_parameter": null, "slope_cm-1_per_GPa": null, "kinetic_energy_and_motion": "Te 57%, As 43%"}, {"frequency_cm-1": 67, "symmetry": "Eu", "allowed_in": "infrared", "gruneisen_parameter": null, "slope_cm-1_per_GPa": null, "kinetic_energy_and_motion": "Te 54%, As 45%; stretches As–Te"}, {"frequency_cm-1": 75, "symmetry": "A1g", "allowed_in": "Raman", "gruneisen_parameter": null, "slope_cm-1_per_GPa": null, "kinetic_energy_and_motion": "Te 75%, As 25%"}, {"frequency_cm-1": 76, "symmetry": "Eu", "allowed_in": "infrared", "gruneisen_parameter": null, "slope_cm-1_per_GPa": null, "kinetic_energy_and_motion": "Te 55%, Ge 36%"}, {"frequency_cm-1": 95, "symmetry": "A2u", "allowed_in": "infrared", "gruneisen_parameter": null, "slope_cm-1_per_GPa": null, "kinetic_energy_and_motion": "Te 84%"}, {"frequency_cm-1": 109, "symmetry": "Eu", "allowed_in": "infrared", "gruneisen_parameter": null, "slope_cm-1_per_GPa": null, "kinetic_energy_and_motion": "Te 100%"}, {"frequency_cm-1": 109, "symmetry": "Eg", "allowed_in": "Raman", "gruneisen_parameter": null, "slope_cm-1_per_GPa": null, "kinetic_energy_and_motion": "Te 99%"}, {"frequency_cm-1": 113, "symmetry": "Eg", "allowed_in": "Raman", "gruneisen_parameter": null, "slope_cm-1_per_GPa": null, "kinetic_energy_and_motion": "As 52%, Te 48%; stretches As–Te"}, {"frequency_cm-1": 120, "symmetry": "A2u", "allowed_in": "infrared", "gruneisen_parameter": null, "slope_cm-1_per_GPa": null, "kinetic_energy_and_motion": "Te 94%"}, {"frequency_cm-1": 124, "symmetry": "A1g", "allowed_in": "Raman", "gruneisen_parameter": null, "slope_cm-1_per_GPa": null, "kinetic_energy_and_motion": "Te 100%"}, {"frequency_cm-1": 129, "symmetry": "Eu", "allowed_in": "infrared", "gruneisen_parameter": null, "slope_cm-1_per_GPa": null, "kinetic_energy_and_motion": "Te 44%, Ge 36%, As 20%; stretches Ge–Te"}, {"frequency_cm-1": 129, "symmetry": "Eg", "allowed_in": "Raman", "gruneisen_parameter": null, "slope_cm-1_per_GPa": null, "kinetic_energy_and_motion": "As 57%, Te 43%; stretches As–Te"}, {"frequency_cm-1": 147, "symmetry": "A2u", "allowed_in": "infrared", "gruneisen_parameter": null, "slope_cm-1_per_GPa": null, "kinetic_energy_and_motion": "Ge 59%, Te 29%; stretches Ge–Te"}, {"frequency_cm-1": 183, "symmetry": "A2u", "allowed_in": "infrared", "gruneisen_parameter": null, "slope_cm-1_per_GPa": null, "kinetic_energy_and_motion": "As 61%, Te 27%; stretches As–Te"}, {"frequency_cm-1": 194, "symmetry": "A2u", "allowed_in": "infrared", "gruneisen_parameter": null, "slope_cm-1_per_GPa": null, "kinetic_energy_and_motion": "As 70%, Te 23%; stretches As–Te"}, {"frequency_cm-1": 199, "symmetry": "A1g", "allowed_in": "Raman", "gruneisen_parameter": null, "slope_cm-1_per_GPa": null, "kinetic_energy_and_motion": "As 72%, Te 28%; stretches As–Te"}, {"frequency_cm-1": 202, "symmetry": "A1g", "allowed_in": "Raman", "gruneisen_parameter": null, "slope_cm-1_per_GPa": null, "kinetic_energy_and_motion": "As 74%, Te 26%; stretches As–Te"}], "bulk_modulus_GPa": 32, "percent_change_of_axes_for_1_percent_of_volume": {"a": 0.13, "c": 0.75}}, "ground_state": {"method": "r²SCAN+rVV10", "program": "dft", "energy_above_hull_meV_per_atom": 21, "magnetic_order": "none"}, "notes_on_the_results": {"notes": ["An imaginary frequency means that in r²SCAN+rVV10 the crystal would distort along that vibration. Moving the atoms along the vibration at 57i cm⁻¹ would lower the space group to Cm or C2, or further, depending on how its components are combined.", "No shift counts as a value, since the structure is unstable as calculated.", "Its harmonic spectrum, by frozen waves, has a mode of 57i cm⁻¹ at Γ, so the crystal may distort at 0 K, and all of this is for the undistorted structure.", "The remaining notes are on the crystal's structure and ground state.", "In r²SCAN+rVV10, a gap as narrow as this crystal's is often half the real one, or less."]}, "run_times": {"this_property": ["r²SCAN+rVV10 relaxation in a fixed cell, 5 runs (12 atoms, 144 k-points): from 8 s (1 step) to 19 s (5 steps) on 16 vCPUs (AMD EPYC), summing to 75 s.", "r²SCAN+rVV10 finite-difference Γ-point phonons with their ground state, 3 runs (12 atoms, 144 k-points): 1.9 to 2.2 min each on 16 vCPUs (AMD EPYC), summing to 6.0 min.", "Together these used 1.9 vCPU-hours."]}}